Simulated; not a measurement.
{"formula": "LaY2Ir2PtZn3", "space_group": "Amm2", "property": "relaxed structure and formation energy", "method": {"name": "r²SCAN", "program": "our DFT code", "known_error": "On alloys and other crystals with few anions or none in our tests, it missed measured formation enthalpies by 0.05 eV per atom and volumes by 1.5% on average. Its competing phases and elements may have used any of our builds. Put on one zero, their energies agreed within 0.13 meV per atom in nine of ten, but about one magnetic run in fifty ended in another state."}, "notes": ["A learned potential took the relaxation's first steps, and DFT finished it. No distortion of lower symmetry was looked for, except any that an order of spins or orbitals brings, so the crystal may be unstable against one.", "The values with spin–orbit coupling rest on a further run, with no atom moved. All the others leave it out. In our tests on six compounds, our DFT code and VASP differed by 0.01 eV per atom on average in the coupling's effect on the formation energy.", "The hull is built from a list of measured and predicted phases of these elements, in the same method. Most of those were relaxed by a learned potential and then loosely by DFT, which in a few left the potential's cell as it was.", "In our tests the cohesive energies of 22 transition metals missed by 0.4 eV per atom on average, and a compound carries its elements' errors in proportion.", "The states at the Fermi level are averaged over about 0.1 eV.", "A label such as Zn1 counts that element's sites, in the structure's order.", "Our list of phases has no other structure of this formula, so none was compared."], "structure": {"cell": {"a": 3.919, "b": 12.503, "c": 7.24}, "sites": [["La", "2a", 0, 0, 0], ["Y", "4d", 0, 0.205, 0.3786], ["Ir", "4e", 0.5, 0.1692, 0.0818], ["Pt", "2a", 0, 0, 0.5797], ["Zn", "2b", 0.5, 0, 0.3448], ["Zn", "4e", 0.5, 0.1282, 0.7026]], "relaxed_in": "r²SCAN", "before_relaxation": {"source": "a calculated one from the Open Quantum Materials Database", "space_group": "Amm2", "cell": {"a": 3.953, "b": 12.541, "c": 7.274}, "sites": [["La", "2a", 0, 0, 0], ["Y", "4d", 0, 0.2048, 0.3801], ["Ir", "4e", 0.5, 0.1689, 0.0832], ["Pt", "2a", 0, 0, 0.5804], ["Zn", "2b", 0.5, 0, 0.3429], ["Zn", "4e", 0.5, 0.1276, 0.7047]]}}, "values": {"formation_energy_eV_per_atom": -0.805, "energy_above_hull_meV_per_atom": 19, "cohesive_energy_eV_per_atom": 4.86, "band_gap_eV": 0.0, "states_at_fermi_level_per_eV_per_atom": 0.49, "unenhanced_sommerfeld_coefficient_mJ_per_K2_per_mol_of_atoms": 1.16, "density_g_per_cm3": 10.23, "volume_Å3_per_atom": 19.71, "magnetic_order": "none", "formation_energy_with_spin_orbit_eV_per_atom": -0.781, "band_gap_with_spin_orbit_eV": 0.0, "states_at_fermi_level_with_spin_orbit_per_eV_per_atom": 0.49, "dimensions_of_bonding": 3, "is_polar": true, "nearest_neighbours_Å": {"Pt–Zn": 2.59, "Ir–Zn": 2.68, "Y–Ir": 2.91, "La–Ir": 2.94}, "neighbours": {"La": "4 Ir at 2.94 Å, 1 Pt at 3.04 Å, 6 Zn (2 at 3.17 and 4 at 3.32 Å), 4 Y (2 at 3.75 and 2 at 3.79 Å) and 2 La at 3.92 Å", "Y": "4 Ir (2 at 2.91 and 2 at 2.94 Å), 1 Pt at 2.95 Å, 6 Zn (2 at 3.13, 2 at 3.20 and 2 at 3.24 Å), 2 La at 3.75 and 3.79 Å and 2 Y at 3.79 Å", "Ir": "3 Zn (1 at 2.68, 1 at 2.79 and 1 at 2.85 Å), 4 Y (2 at 2.91 and 2 at 2.94 Å) and 2 La at 2.94 Å", "Pt": "6 Zn (2 at 2.59 and 4 at 2.68 Å), 2 Y at 2.95 Å and 1 La at 3.04 Å", "Zn1": "2 Pt at 2.59 Å, 2 Ir at 2.85 Å, 2 Zn at 3.05 Å, 2 La at 3.17 Å and 4 Y at 3.24 Å", "Zn2": "2 Ir at 2.68 and 2.79 Å, 2 Pt at 2.68 Å, 2 Zn at 3.05 and 3.21 Å, 4 Y (2 at 3.13 and 2 at 3.20 Å) and 2 La at 3.32 Å"}, "shortest_distances_of_other_pairs_Å": {"Ir–Ir": 3.92, "Pt–Pt": 3.92}, "lowest_mixture_of_other_formulas": [{"formula": "YIrZn", "space_group": "Pnma", "share_of_atoms": 0.667, "formation_energy_eV_per_atom": -0.75, "structure_is_by_analogy": true}, {"formula": "LaPtZn", "space_group": "Pnma", "share_of_atoms": 0.333, "formation_energy_eV_per_atom": -0.972, "structure_is_by_analogy": true}], "energy_above_that_mixture_meV_per_atom": 19}, "notes_on_the_results": {"notes": ["The formation energy is relative to double hcp La, hcp Y (ferromagnetic in r²SCAN, unlike the real metal; the moments lower that metal by about 40 meV per Y atom), fcc Ir, fcc Pt and hcp Zn.", "No lower state came from starting with parallel spins."]}, "run_times": {"relaxation_and_ground_state": ["The learned potential PET-MAD, first guess at the structure, which DFT may not use (9 atoms): 14 s on 4 vCPUs (AMD EPYC).", "Our DFT code, r²SCAN single point, 5 runs (9 atoms): from 14 s (180 k-points, light settings) to 46 s (180 k-points, spin-polarised, light settings) on 4 vCPUs (AMD EPYC), summing to 2.6 min.", "Our DFT code, r²SCAN relaxation (9 atoms, 224 k-points, 6 steps): 15 s on 16 vCPUs (AMD EPYC).", "Our DFT code, r²SCAN single point with band energies (9 atoms, 240 k-points, bands at 198 k-points): 17 s on 16 vCPUs (AMD EPYC).", "Our DFT code, r²SCAN single point with density of states (9 atoms, 128 k-points, 1,024-point k-mesh for the density of states): 17 s on 16 vCPUs (AMD EPYC).", "Our DFT code, r²SCAN+SOC single point with density of states (9 atoms, 128 k-points, 1,024-point k-mesh for the density of states): 43 s on 16 vCPUs (AMD EPYC).", "Together these used 36 vCPU-minutes."]}}